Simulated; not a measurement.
{"material": "amorphous SiO₂/largely crystalline HfO₂ with an oxide layer of 75% Ba and 25% Y", "family": "dipole layers between amorphous silica and largely crystalline hafnia", "design": {"dopant": "Ba", "codopant": "Y", "share": 25}, "added_cations_1e14_per_cm2": {"Ba": 5.44, "Y": 1.81}, "method": "Learned potentials made this structure. NEP89 quenched the two films, and PET-MAD relaxed them, and then, with every mass set to 25 u, melted the middle of the stack at 5000 K, held it at 3200 K for 4.5 ps, cooled it to 1400 K in 9 ps and then to 100 K, and relaxed it. r²SCAN at 500 eV (PAW, Γ point, dipole correction) then relaxed it for up to 12 steps, towards 0.12 eV/Å. Atoms tagged 0 stayed where the potentials put them, and those tagged 2 moved as one body. The undoped stacks' and crystalline oxides' values were calculated beforehand in the DFT code, with the same PAW files. A threshold shift is the vacuum step of a blank, which is the same stack with a layer of HfO₂, less this stack's.", "check_against_measurements": "This method missed its check: for six elements, differences between mean shifts were 0.32 V off, where 0.25 was allowed and predicting no change gives 0.44. That supports a large change's direction, and not its size. The other quantities are unchecked. No measured shift was compared for Ba. Measured with Y alone, in other stacks: −0.14 V for 0.1 nm of its oxide, and −0.22 V for 0.7 nm (Zheng et al., IEEE Transactions on Electron Devices, 2022).", "limits": "There is no silicon channel, gate metal or fixed charge, and the layer was put at the interface by hand. The potentials have no explicit long-range electrostatics. PET-MAD's energies favour large dipoles more than r²SCAN's do, so it probably exaggerates differences between layers. The slab's free faces can set its gap. The melt's height is fixed by an assumed volume for each oxide, which the added thickness mostly repeats.", "note": "This is one small glass. Its step scatters from glass to glass by 0.6 to 1.2 V, depending on the layer, so only the mean of many is a prediction. A state's shares are as the DFT code divides it among the atoms, and another division would give other shares.", "zero_of_the_shifts": "The blank only adds HfO₂ to HfO₂, which should shift nothing, yet its vacuum step lies 0.26 ± 0.05 V from that of the stack with no layer, for an unknown cause. So the zero of these shifts is unsure by about that much, and those from the blank were mostly more negative than the measured ones.", "threshold_shift_of_all_cells_V": {"mean": -1.22, "standard_error": 0.086, "cells": 128, "mean_from_the_stack_with_no_layer": -0.955}, "r2SCAN": {"vacuum_step_hafnia_less_silica_eV": -1.624, "slab_gap_eV": 3.619, "highest_filled_state_shares": {"O": 0.92, "Si": 0.05, "Hf": 0.0, "Y": 0.0, "Ba": 0.04}, "lowest_empty_state_shares": {"O": 0.39, "Si": 0.0, "Hf": 0.61, "Y": 0.0, "Ba": 0.0}, "threshold_shift_V": -0.303, "largest_force_left_eV_per_angstrom": 0.146, "dopants": {"Ba": {"effective_coordination_number": 4.69, "oxygen_bond_angstrom": 2.62, "share_of_its_oxygens_on_Si": 0.6, "share_of_its_oxygens_on_Hf": 0.45}, "Y": {"effective_coordination_number": 5.26, "oxygen_bond_angstrom": 2.265, "share_of_its_oxygens_on_Si": 0.17, "share_of_its_oxygens_on_Hf": 0.83}}, "Si_O_Si_bridges": 42, "oxygens_on_one_Si": 12, "O_O_bonds": 0}, "structure_from_the_learned_potentials": {"cell_angstrom": [10.5, 10.5, 29.0], "elements": "O O O O Si O O Si Si Si O O Si O O O O Si Si O O O O O Si Si O Si O O O O O Si Si Si O Si Si Si Si O O O O O O Si O O O O O O O O O O Si Si Si O O Si O O Si O O O Si O O O O O Hf O O Hf O O O O Hf O O O O O O O Hf O Hf O Hf O O Hf O O Hf Hf Hf Hf O Hf Hf O O Hf O O Hf O O O O O O Hf Hf O Hf O O O O O Hf Hf Hf O O Hf O Hf O O Hf O O O O Y O O O O Ba O O Y Ba O O Ba Ba Ba Ba", "tags": "10110100000110001001000101100101011111111000110110010101111011101001000121111222212212211111221112221112111221121212212121112112121222221221122211111111111111111", "positions_angstrom": [[0.704, 6.106, 10.588], [8.428, 9.501, 7.172], [1.608, 2.592, 8.974], [8.922, 6.367, 12.064], [6.46, 1.243, 5.696], [4.593, 3.964, 12.622], [7.334, 5.438, 5.412], [0.918, 10.482, 6.21], [5.293, 10.36, 7.94], [8.407, 6.592, 5.871], [3.147, 2.494, 5.779], [5.655, 2.995, 17.483], [4.753, 4.299, 14.261], [2.041, 4.934, 5.749], [6.105, 4.55, 7.662], [6.341, 0.931, 7.288], [5.466, 10.179, 9.586], [0.314, 2.493, 8.022], [7.405, 8.448, 7.868], [1.114, 9.074, 10.107], [0.814, 1.424, 6.932], [8.409, 8.034, 5.04], [5.873, 8.886, 7.479], [3.301, 6.632, 11.827], [0.693, 5.272, 6.616], [2.632, 9.34, 10.478], [4.995, 1.431, 12.055], [3.574, 0.929, 5.824], [9.287, 2.164, 8.416], [5.093, 3.12, 9.953], [3.861, 0.274, 7.3], [2.84, 9.168, 12.105], [2.281, 0.068, 5.312], [0.118, 9.191, 8.845], [2.468, 7.702, 12.773], [0.02, 6.302, 12.064], [3.465, 8.16, 9.706], [0.036, 6.273, 9.087], [9.38, 1.345, 9.918], [6.354, 9.077, 10.51], [6.659, 2.844, 16.253], [7.872, 6.982, 7.363], [10.147, 10.115, 5.261], [5.003, 0.852, 5.026], [5.874, 3.203, 14.845], [9.914, 7.764, 8.864], [0.218, 3.897, 7.281], [4.418, 2.752, 11.505], [2.821, 0.403, 10.072], [9.927, 5.966, 5.846], [1.153, 6.205, 7.844], [5.588, 7.644, 10.973], [7.592, 0.254, 5.035], [2.677, 7.57, 14.369], [3.555, 4.084, 7.789], [8.273, 1.941, 10.855], [4.652, 5.586, 9.621], [2.773, 2.695, 11.245], [1.908, 1.719, 10.268], [6.264, 4.364, 6.03], [4.217, 6.911, 10.477], [9.586, 10.339, 9.364], [9.378, 5.21, 9.008], [4.898, 4.13, 8.703], [0.374, 1.521, 10.828], [6.743, 2.852, 5.581], [3.355, 4.049, 6.164], [0.488, 5.225, 13.212], [0.94, 9.397, 7.414], [4.732, 4.597, 5.475], [8.635, 9.6, 5.563], [7.456, 8.494, 9.468], [4.641, 9.504, 22.159], [2.212, 5.866, 17.073], [7.17, 8.284, 16.29], [3.429, 3.905, 20.286], [9.692, 2.138, 16.04], [7.41, 0.758, 23.919], [2.112, 9.503, 21.953], [0.87, 2.505, 23.541], [7.41, 7.761, 23.93], [10.037, 0.299, 16.736], [7.41, 4.254, 23.925], [4.967, 4.259, 23.967], [4.809, 2.695, 19.322], [4.966, 7.753, 23.97], [4.646, 2.507, 22.154], [0.862, 3.761, 18.666], [4.802, 9.742, 15.68], [7.174, 1.272, 16.089], [7.795, 5.966, 18.041], [10.483, 8.688, 18.594], [6.115, 2.505, 23.548], [9.888, 9.504, 22.162], [7.782, 2.452, 19.901], [6.225, 4.044, 19.884], [2.076, 3.729, 16.827], [4.968, 0.757, 23.97], [7.361, 6.014, 21.97], [6.114, 9.504, 23.551], [9.118, 2.293, 18.342], [5.77, 7.485, 19.816], [6.793, 9.21, 19.94], [0.865, 6.005, 23.544], [1.912, 2.541, 19.858], [9.897, 0.121, 18.693], [1.189, 0.703, 19.337], [3.527, 7.755, 22.439], [6.11, 6.006, 23.551], [8.749, 0.698, 20.375], [0.069, 4.289, 16.254], [8.774, 7.757, 22.452], [8.259, 7.729, 20.256], [7.36, 9.506, 21.966], [1.532, 7.232, 18.549], [4.644, 6.007, 22.151], [10.222, 4.259, 23.972], [9.465, 1.945, 14.184], [2.163, 7.758, 23.917], [2.467, 8.662, 17.524], [9.89, 6.009, 22.158], [9.423, 4.477, 18.068], [6.319, 10.016, 16.81], [3.59, 1.154, 20.297], [3.53, 4.256, 22.436], [1.305, 2.15, 15.837], [6.232, 1.267, 19.659], [2.117, 2.508, 21.953], [9.847, 7.506, 15.875], [2.163, 4.252, 23.91], [8.866, 7.72, 17.562], [3.532, 0.755, 22.436], [8.778, 4.257, 22.45], [10.223, 0.757, 23.97], [9.893, 2.509, 22.158], [0.868, 9.503, 23.543], [2.727, 7.717, 20.041], [8.78, 0.756, 22.448], [2.163, 0.753, 23.907], [3.092, 2.529, 18.098], [7.03, 5.974, 19.926], [2.114, 6.012, 21.957], [10.221, 7.753, 23.974], [7.365, 2.511, 21.964], [0.814, 7.623, 12.689], [3.14, 9.724, 19.371], [8.082, 3.643, 16.442], [5.264, 9.654, 18.506], [5.377, 5.76, 14.432], [6.982, 9.524, 11.891], [2.232, 10.147, 15.536], [10.252, 6.245, 18.341], [8.74, 4.344, 20.147], [0.867, 6.282, 15.146], [4.57, 7.111, 16.465], [7.975, 9.577, 18.338], [3.324, 4.085, 15.1], [7.19, 1.193, 13.11], [7.198, 7.484, 13.584], [1.095, 2.879, 13.272], [7.687, 4.649, 10.416]]}, "structure_after_r2SCAN": {"cell_angstrom": [10.5, 10.5, 29.0], "elements": "O O O O Si O O Si Si Si O O Si O O O O Si Si O O O O O Si Si O Si O O O O O Si Si Si O Si Si Si Si O O O O O O Si O O O O O O O O O O Si Si Si O O Si O O Si O O O Si O O O O O Hf O O Hf O O O O Hf O O O O O O O Hf O Hf O Hf O O Hf O O Hf Hf Hf Hf O Hf Hf O O Hf O O Hf O O O O O O Hf Hf O Hf O O O O O Hf Hf Hf O O Hf O Hf O O Hf O O O O Y O O O O Ba O O Y Ba O O Ba Ba Ba Ba", "tags": "10110100000110001001000101100101011111111000110110010101111011101001000121111222212212211111221112221112111221121212212121112112121222221221122211111111111111111", "positions_angstrom": [[0.824, 6.112, 10.536], [8.428, 9.501, 7.172], [1.627, 2.619, 8.94], [9.052, 6.327, 11.975], [6.46, 1.243, 5.696], [4.838, 4.057, 12.354], [7.334, 5.438, 5.412], [0.918, 10.482, 6.21], [5.293, 10.36, 7.94], [8.407, 6.592, 5.871], [3.147, 2.494, 5.779], [5.824, 3.517, 17.028], [5.021, 4.407, 13.976], [2.041, 4.934, 5.749], [6.105, 4.55, 7.662], [6.341, 0.931, 7.288], [5.466, 10.176, 9.584], [0.314, 2.493, 8.022], [7.405, 8.448, 7.868], [1.162, 9.087, 10.085], [0.814, 1.424, 6.932], [8.409, 8.034, 5.04], [5.873, 8.886, 7.479], [3.329, 6.631, 11.757], [0.693, 5.272, 6.616], [2.694, 9.349, 10.385], [4.992, 1.445, 12.114], [3.574, 0.929, 5.824], [9.287, 2.164, 8.416], [5.156, 3.044, 9.867], [3.861, 0.274, 7.3], [2.957, 9.203, 12.01], [2.281, 0.068, 5.312], [0.133, 9.184, 8.848], [2.545, 7.744, 12.67], [0.146, 6.356, 11.998], [3.495, 8.143, 9.62], [0.057, 6.268, 9.089], [9.415, 1.342, 9.911], [6.359, 9.062, 10.485], [6.935, 3.1, 15.949], [7.872, 6.982, 7.363], [10.147, 10.115, 5.261], [5.003, 0.852, 5.026], [6.262, 3.393, 14.474], [9.928, 7.759, 8.883], [0.218, 3.897, 7.281], [4.513, 2.739, 11.417], [2.865, 0.412, 9.972], [9.927, 5.966, 5.846], [1.153, 6.205, 7.844], [5.612, 7.625, 10.901], [7.592, 0.254, 5.035], [2.802, 7.649, 14.256], [3.555, 4.084, 7.789], [8.313, 1.938, 10.853], [4.663, 5.551, 9.613], [2.869, 2.698, 11.151], [1.962, 1.726, 10.205], [6.264, 4.364, 6.03], [4.242, 6.904, 10.416], [9.606, 10.333, 9.368], [9.409, 5.196, 9.064], [4.898, 4.13, 8.703], [0.432, 1.523, 10.785], [6.743, 2.852, 5.581], [3.355, 4.049, 6.164], [0.68, 5.35, 13.173], [0.94, 9.397, 7.414], [4.732, 4.597, 5.475], [8.635, 9.6, 5.563], [7.488, 8.516, 9.46], [5.046, 9.504, 21.79], [2.623, 5.858, 16.817], [7.34, 8.497, 16.148], [3.806, 3.943, 19.912], [9.954, 2.099, 15.796], [7.815, 0.758, 23.549], [2.517, 9.502, 21.584], [1.275, 2.504, 23.172], [7.815, 7.76, 23.561], [10.18, 0.216, 16.44], [7.815, 4.253, 23.556], [5.372, 4.258, 23.598], [5.149, 2.818, 18.83], [5.372, 7.752, 23.601], [5.05, 2.506, 21.785], [1.224, 3.87, 18.366], [5.072, 10.065, 15.679], [7.373, 1.503, 15.915], [8.186, 6.047, 17.696], [10.793, 8.68, 18.324], [6.52, 2.505, 23.178], [10.294, 9.504, 21.792], [8.157, 2.483, 19.492], [6.61, 4.018, 19.577], [2.408, 3.75, 16.461], [5.373, 0.757, 23.601], [7.766, 6.013, 21.6], [6.519, 9.504, 23.182], [9.535, 2.34, 17.998], [6.116, 7.322, 19.453], [7.108, 9.021, 19.679], [1.27, 6.005, 23.174], [2.273, 2.587, 19.494], [10.228, 0.102, 18.4], [1.519, 0.75, 19.016], [3.932, 7.754, 22.069], [6.514, 6.005, 23.182], [9.081, 0.756, 20.033], [0.418, 4.267, 15.893], [9.179, 7.756, 22.083], [8.637, 7.663, 19.933], [7.765, 9.506, 21.596], [1.902, 7.253, 18.228], [5.049, 6.006, 21.782], [10.627, 4.258, 23.603], [9.614, 1.976, 13.956], [2.568, 7.758, 23.548], [2.738, 8.682, 17.198], [10.295, 6.008, 21.788], [9.804, 4.557, 17.664], [6.596, 10.282, 16.804], [4.019, 1.205, 19.91], [3.935, 4.256, 22.066], [1.547, 2.097, 15.588], [6.676, 1.462, 18.679], [2.522, 2.507, 21.584], [9.814, 7.658, 15.334], [2.568, 4.252, 23.541], [9.12, 7.838, 17.148], [3.937, 0.755, 22.067], [9.183, 4.257, 22.081], [10.628, 0.756, 23.601], [10.298, 2.508, 21.789], [1.274, 9.502, 23.173], [3.123, 7.74, 19.705], [9.185, 0.756, 22.078], [2.568, 0.752, 23.537], [3.402, 2.529, 17.727], [7.439, 5.892, 19.564], [2.519, 6.011, 21.588], [10.626, 7.753, 23.605], [7.77, 2.51, 21.594], [0.898, 7.723, 12.569], [3.404, 9.787, 19.056], [8.409, 3.782, 16.189], [5.553, 9.623, 18.434], [5.561, 5.894, 14.187], [6.985, 9.517, 11.859], [2.662, 10.265, 15.083], [10.664, 6.354, 17.496], [9.131, 4.381, 19.749], [0.995, 6.408, 15.084], [4.899, 7.222, 16.288], [8.285, 9.605, 18.152], [3.618, 4.037, 14.782], [7.279, 1.149, 13.076], [7.544, 7.59, 13.541], [1.206, 3.01, 13.1], [7.678, 4.627, 10.45]]}, "run_times": ["melt and quench of 2 cells with the learned potential PET-MAD, 64 runs (161 atoms): 1,936 to 6,638 s each on 4 vCPUs (AMD EPYC, Intel Xeon).", "r²SCAN relaxation, 128 runs (161 atoms): 107 to 960 s each on 16 vCPUs (AMD EPYC, Intel Xeon).", "HSE06 single point, 4 runs (161 atoms): 423 to 945 s each on 16 vCPUs (AMD EPYC, Intel Xeon)."]}